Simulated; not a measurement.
{"formula": "Mg4V2O9", "space_group": "P-3c1", "property": "effective masses", "method": {"name": "r²SCAN without spin–orbit coupling or phonons, as the bare bands' conductivity masses, averaged over each edge's carriers at 300 K", "program": "The DFT code and BoltzTraP2 26.3.1"}, "notes": ["A carrier's mass is the harmonic mean over directions.", "The distance to the next band is the least at one k-point, among the states within 0.1 eV of the edge.", "Coordinates of k are in the reciprocal axes of the conventional cell.", "The remaining notes are on the crystal's structure and ground state.", "In our tests on thirteen oxides of pentavalent V, the gap in r²SCAN was from 13% narrower than the measured one to 30% wider, and more often wider."], "caution": "Some of these results are doubtful; see the notes after them.", "structure": {"cell": {"a": 5.027, "c": 13.582}, "sites": [["Mg", "4d", "1/3", "2/3", 0.0201], ["Mg", "4d", "1/3", "2/3", 0.3073], ["V", "4c", 0, 0, 0.1448], ["O", "6f", 0.2824, 0, 0.25], ["O", "12g", 0.0303, 0.3304, 0.9133]], "relaxed_in": "r²SCAN", "starting_structure": "a calculated one from the Alexandria database"}, "values": {"electron_mass_mₑ": 5.4, "electron_masses_by_direction_mₑ": {"in the ab plane": 10, "along c": 2.7}, "electron_density_of_states_mass_mₑ": 13, "effective_density_of_conduction_states_at_300_K_per_cm3": 1.2e+21, "conduction_bottom_at": "near k = (0.37, 0.25, 0)", "distance_to_the_next_conduction_band_eV": 0.0, "hole_mass_mₑ": 3.0, "hole_masses_by_direction_mₑ": {"in the ab plane": 2.1, "along c": 20}, "hole_density_of_states_mass_mₑ": 6.0, "effective_density_of_valence_states_at_300_K_per_cm3": 3.7e+20, "valence_top_at": "Γ", "distance_to_the_next_valence_band_eV": 0.0}, "ground_state": {"method": "r²SCAN", "program": "dft", "energy_above_hull_meV_per_atom": 70, "magnetic_order": "none"}, "notes_on_the_results": {"notes": ["Two bands meet at the valence top."], "on_the_method": {"known_error": "We have no test on bands as narrow as its electrons', whose masses depend strongly on the functional, and whose real carriers often hop as small polarons, while in our tests the holes' masses of nine semiconductors were 13% off HSE06's."}}, "run_times": {"this_property": ["r²SCAN single point with band energies, 6 runs (30 atoms, 36 k-points): from 5 s (bands at 25 k-points) to 46 s (bands at 320 k-points) on 16 vCPUs (AMD EPYC), summing to 2.2 min.", "BoltzTraP2, band interpolation and Boltzmann transport (30 atoms, 14 bands, 476 irreducible k-points): 34 s on 4 vCPUs (Intel Xeon).", "Together these used 38 vCPU-minutes."]}}